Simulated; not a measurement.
{"formula": "ThOS", "space_group": "P4/nmm", "property": "an insulator's quasiparticle gap, as photoemission measures it", "method": {"name": "G₀W₀, starting from the crystal as relaxed in r²SCAN", "program": "dft", "settings": {"start": "r²SCAN"}, "as_run": ["G₀W₀ from r²SCAN, by the DFT code, on the structure that r²SCAN relaxed in the DFT code, with the screening's full dependence on frequency and without spin–orbit coupling or phonons. G₀W₀'s gap includes the effect of the self-energy's off-diagonal terms."], "by_quantity": ["band gap, least direct gap: G₀W₀ from r²SCAN"], "in_general": "One step of many-body perturbation theory corrects a starting functional's band edges for screened exchange and correlation. Excitons, phonons and spin–orbit coupling, which usually lower absorption edges, are left out. Started from r²SCAN it averaged 0.1 eV above 24 simple solids' measured gaps, and started from HSE06 0.3, scattering by 0.2. Those tests extrapolated the basis, where this calculation takes the DFT code's correction for it, and their errors needn't hold where compact d or f levels form a band edge. None of these tests had the self-energy's off-diagonal terms. The DFT code calculates the quasiparticle levels. Our own scripts extrapolate them in k-points, apply the DFT code's correction for the incomplete basis and the effect of its off-diagonal terms, interpolate the corrections onto the crystal's denser bands, and for heavy atoms may estimate spin–orbit coupling from its effect in r²SCAN."}, "caution": "Some of these results are doubtful; see the notes after them.", "values": {"band_gap_by_G₀W₀_from_r²SCAN_in_eV": 2.45, "least_direct_gap_by_G₀W₀_from_r²SCAN_in_eV": 2.45, "excess_of_the_least_direct_gap_over_the_band_gap_by_G₀W₀_from_r²SCAN_in_eV": 0}, "structure": {"origin_choice": 2, "cell": {"a": 3.977, "c": 6.772}, "sites": [["Th", "2c", 0.25, 0.25, 0.1995], ["O", "2a", 0.75, 0.25, 0], ["S", "2c", 0.25, 0.25, 0.6393]], "relaxed_in": "r²SCAN", "starting_structure": "a measured one from the Crystallography Open Database"}, "notes_on_the_results": {"notes": ["G₀W₀ from r²SCAN, by the DFT code, on the structure that r²SCAN relaxed in the DFT code, with the screening's full dependence on frequency and without spin–orbit coupling or phonons. G₀W₀'s gap includes the effect of the self-energy's off-diagonal terms.", "Band gap by G₀W₀: 2.45 eV, direct, at Γ.", "In r²SCAN, G₀W₀'s two edge states lie 1.55 eV apart. With bare exact exchange in place of r²SCAN's exchange and correlation they would lie 8.9 eV apart, so screening and the bands' mixing together take back 6.5 eV. The quasiparticles' weights Z are 0.79 at the top and 0.81 at the bottom.", "Convergence: 75 k-points, with the screening and the empty bands cut off at 100 eV, give an unconverged 2.33 eV between the two states that form the edges once the basis is corrected, but before the bands mix. Extrapolating the mesh, from 18 and 75 points, changes that by 0.00 eV. The DFT code's own correction for the incomplete basis, taken from two further runs on that finer mesh, one without it and one with it and with the program's own choice of bands and screening cutoff, changes it by +0.19 eV. The self-energy's off-diagonal terms, which let the bands mix, are from one more run on that mesh, with more bands, and change the gap by −0.07 eV. The numerical error is about ±0.26 eV, mostly from the basis. That error's share from the basis isn't measured for this crystal, but is taken as 40% of the correction, and at least 0.25 eV. That of the mixing is taken as 2% of the gap.", "r²SCAN can mix the empty f levels of Th with the d levels, which the off-diagonal terms can undo. The weights Z, the gaps between the same states and any remark on the bands' order are for the states before they mix. The compact f levels of Th converge very slowly with the basis in GW, so where they form a band edge, the gap rests on the DFT code's correction for that basis, and may be off by a few tenths of an eV. Spin–orbit coupling narrows r²SCAN's gap by 0.12 eV, and with its effect on each edge G₀W₀ would give about 2.33 eV.", "The self-energy's off-diagonal terms, which G₀W₀ usually leaves out, are included here. They change its band gap by −0.07 eV, and that figure may be off by an amount that isn't measured for this crystal. But for Th their effect is less sure, and may be overstated."], "on_the_method": {"caveats": ["r²SCAN can mix the empty f levels of Th with the d levels, which the off-diagonal terms can undo. The weights Z, the gaps between the same states and any remark on the bands' order are for the states before they mix. The compact f levels of Th converge very slowly with the basis in GW, so where they form a band edge, the gap rests on the DFT code's correction for that basis, and may be off by a few tenths of an eV.", "The self-energy's off-diagonal terms, which G₀W₀ usually leaves out, are included here. They change its band gap by −0.07 eV, and that figure may be off by an amount that isn't measured for this crystal. But for Th their effect is less sure, and may be overstated.", "The numerical error is about ±0.26 eV, mostly from the basis. That error's share from the basis isn't measured for this crystal, but is taken as 40% of the correction, and at least 0.25 eV. That of the mixing is taken as 2% of the gap."], "uncertainty_of_the_calculation": {"band gap": "0.26 eV"}}}, "run_times": {"this_calculation": ["G₀W₀@r²SCAN quasiparticle energies with their ground state, 2 runs (6 atoms, 267 bands, 100 eV screening cutoff): 10 s (18 k-points) and 58 s (75 k-points) on 4 vCPUs.", "G₀W₀@r²SCAN quasiparticle energies without the basis correction, with their ground state (6 atoms, 75 k-points, 267 bands, 100 eV screening cutoff): 22 s on 4 vCPUs (Intel Xeon).", "G₀W₀@r²SCAN quasiparticle energies with the basis correction, with their ground state (6 atoms, 75 k-points, 193 bands, 100 eV screening cutoff): 23 s on 4 vCPUs (Intel Xeon).", "G₀W₀@r²SCAN quasiparticle energies with the basis correction and off-diagonal terms, with their ground state (6 atoms, 75 k-points, 245 bands, 100 eV screening cutoff): 89 s on 16 vCPUs (Intel Xeon).", "r²SCAN single point with band energies (6 atoms, 96 k-points, bands at 15 k-points): 3 s on 4 vCPUs (AMD EPYC).", "r²SCAN+SOC single point with band energies (6 atoms, 96 k-points, with a search for the band edges over many further k-points): 4 s on 16 vCPUs (AMD EPYC).", "Together these used 33 vCPU-minutes."]}}